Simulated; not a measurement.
{"subject": "4H-SiC with P on 6.25% of the C sites (3.0×10²¹ cm⁻³)", "series": ["Dopants on 6.25% of the C sites of 4H-SiC (3.0×10²¹ cm⁻³)", "P on C in 4H-SiC"], "host": {"name": "4H-SiC", "space_group": "P6_3mc", "conventional_vectors_ang": {"a": [1.539, -2.665, 0.0], "b": [-3.078, 0.0, 0.0], "c": [0.0, 0.0, -10.077]}, "about": "Its lattice was relaxed beforehand in our DFT code, with r²SCAN.", "conduction_edge_at": "M", "valence_edge_at": "Γ"}, "cell": {"about": "One neutral dopant in a periodic cell with the undoped lattice, so the dopants form an ordered array, all of them substitutional, with no pairs, clusters or compensating defects. It doesn't show whether so much can be dissolved, or how much of it would be active in a real sample. In particular, one neutral dopant can't form a negative DX centre by taking another's electron.", "formula": "Si16C15P", "nearest_dopants_apart_ang": 6.2, "vectors_ang": [[6.156, 0.0, 0.0], [-3.078, 5.331, 0.0], [0.0, 0.0, 10.077]]}, "structure": {"method": "r²SCAN in VASP 6.6.1 (our patched build), on a k-mesh of 4×4×4, shifted off Γ, with our own optimiser. PBEsol first relaxed 12 starts with no symmetry in a cell of 72 atoms: the dopant on each of the 2 distinct sites, and on the best one or two, with its neighbours moved out or in, with a bond broken in either of two ways, and shaken. r²SCAN then relaxed the lowest few there, each with the symmetry that it nearly had, and the best once more with no symmetry and a bond stretched. The lowest, and up to three others that might be lower at this concentration, were then relaxed in this cell. A form with less symmetry is taken only if it's lower by about 0.03 eV. In r²SCAN, a dopant whose valence differs from the replaced atom's began with a moment, and unless one is given lost it, or was lower without it. A hybrid's own relaxation, which wasn't run, might trap a carrier that this leaves free. On a k-mesh of 6×6×6, shifted off Γ, the best form's forces were large, so it was relaxed again there. The other forms' energies are from before that, on the first mesh.", "site": "C 2b, beside 4 Si (hexagonal)", "point_group": "3m", "keeps_the_site's_symmetry": true, "dopant's_move_ang": 0.06, "bonds_ang": ["Si 2.151", "Si 2.151", "Si 2.151", "Si 2.151"], "the_replaced_atom's_bonds_ang": ["Si 1.883", "Si 1.883", "Si 1.883", "Si 1.895"], "atoms_near_the_dopant_ang": ["P 0.000 0.000 0.000", "Si 0.000 0.000 -2.151", "Si 1.764 1.018 0.694", "Si -1.764 1.018 0.694", "Si 0.000 -2.036 0.694"], "other_forms": [{"energy_over_it_eV": 0.07, "site": "C 2a, beside 4 Si (quasi-cubic)", "point_group": "3m", "keeps_the_site's_symmetry": true, "dopant's_move_ang": 0.02, "bonds_ang": ["Si 2.145", "Si 2.145", "Si 2.145", "Si 2.145"]}], "notes": ["Another site or form lies close, and the other methods might prefer it."]}, "lattice_strain": {"method": "r²SCAN in VASP 6.6.1 (our patched build): the doped cell's stress, less the undoped cell's and corrected for the plane waves' cutoff and the forces left on its atoms, over the host's stiffness. This is the strain that would free the cell, to first order, averaged over the dopant's orientations. It includes the free carriers' own effect. The bands below are at the undoped lattice, and the gap's further change is the undoped host's under this strain, in r²SCAN.", "known_error": "Against measured lattices, for 17 dopants in Si, Ge, diamond, GaAs, GaSb and two oxides, the median error in the strain over the dopants' density was 0.25 Å³, or 9%, with every sign right, which passed our check. In those oxides, Nb's in SrTiO₃ was 1% too large, and Sn's in In₂O₃ 37% too small. It has no layered host.", "mean_linear_strain_percent": 1.253, "by_axis_percent": {"across c": 1.18, "along c": 1.397}, "linear_strain_over_the_dopants'_density_ang3": 4.14, "gap's_further_change_eV": -0.031}, "bands": {"method": "Each method is a self-consistent run in VASP 6.6.1 (our patched build) on the structure above, with a Gaussian smearing of 0.08 eV and no spin–orbit coupling. Our own script unfolds its orbitals by projecting them on the host's Bloch states. A doped cell's band edge is where most of the weight of the host's edge state has gone, so the dopant's own states may lie in the gap beyond it. Where the dopant splits degenerate states, an edge or valley is the mean of those that fold onto one k-point of the cell. Changes are from the same cell with no dopant, and an edge's own shift is against the mean potential at the cores of the host's atoms beyond the dopant's neighbours. A share on an atom is that of the weight within all the atoms' spheres. Carriers count as free where over half of their orbital (or 35%, if that gives a whole number of them) lies on the host's few states nearest the edge, or nearly all on its nearest dozen, and the edge itself holds some. Two filled orbitals that share one such state evenly count as one. The plane waves reach 430 eV, with the PAW files C_GW, P_GW and Si_GW. Levels are from the doped cell's valence edge, and their ranges are over the k-points that were run. The dopant's own are the states with over a quarter of their weight on it, within the energies that were looked at. For these levels, an edge that isn't well defined is taken as the undoped cell's, aligned by the potential at the cores, or, in a cell with no free carriers or partly filled band, as its lowest empty level, if that is higher.", "known_error": "Which of a dopant's carriers are bound, and its own levels, weren't checked against measurements, and one dopant in a cell can't be a mixture of charge states. Mo on 6.25% of In₂O₃'s In sites has no free electrons here in HSE06, though measured Mo-doped films have 2 to 5×10²⁰ cm⁻³. In our tests on F in ZnO and Al in Si, a cutoff of 620 eV with finer grids moved the meta-GGAs' change of gap, Fermi level and mass by at most 1%. For Al in 54 atoms of Si, a finer k-mesh moved HSE06's by 3%, 1% and under 1%. The array's shape matters. For 147 dopants in two shapes of cell, scaled to one concentration, r²SCAN's change of gap differed by a median of 0.012 eV (28% of it), and for one in ten by over 0.04 eV, or more than its own size.", "HSE06, a screened hybrid": {"k_mesh": "3×3×3, through Γ", "spin": "It was run without spin.", "outcome": "The dopant mixes so strongly with the host's conduction band that its electrons are neither clearly free nor clearly bound, so they are given no number, Fermi level or mass.", "undoped_gap_eV": 3.137, "conduction_edge": {"note": "It isn't well defined, since the dopant spreads its weight over levels that lie well apart.", "split_between": [{"shift_eV": -1.495, "weight_percent": 17}, {"shift_eV": -0.16, "weight_percent": 14}, {"shift_eV": -0.06, "weight_percent": 47}, {"shift_eV": 0.152, "weight_percent": 19}]}, "valence_edge": {"shift_eV": 0.356, "weight_kept_percent": 62, "on_the_dopant_percent": 28.0, "split_between": [{"shift_eV": -0.439, "weight_percent": 32}, {"shift_eV": 0.356, "weight_percent": 62}]}, "impurity_bands_in_the_gap": [{"range_at_its_few_k_points_eV": [1.29, 3.12], "on_the_dopant_percent": 9, "on_its_neighbours_percent": 33, "can_hold_electrons": 2}], "energies_looked_at_eV": [-0.8, 6.3], "notes": ["Its k-mesh is too coarse to give a wide band's mean level or filling, and may part one such band into several entries."]}, "r²SCAN, a meta-GGA": {"k_mesh": "6×6×6, shifted off Γ", "spin": "It was run without spin.", "outcome": "The dopant mixes so strongly with the host's conduction band that its electrons are neither clearly free nor clearly bound, so they are given no number, Fermi level or mass.", "undoped_gap_eV": 2.605, "conduction_edge": {"note": "It isn't well defined, since the dopant spreads its weight over levels that lie well apart.", "split_between": [{"shift_eV": -1.326, "weight_percent": 17}, {"shift_eV": -0.15, "weight_percent": 14}, {"shift_eV": -0.057, "weight_percent": 48}, {"shift_eV": 0.163, "weight_percent": 17}]}, "valence_edge": {"shift_eV": 0.325, "weight_kept_percent": 63, "on_the_dopant_percent": 27.0, "split_between": [{"shift_eV": -0.421, "weight_percent": 31}, {"shift_eV": 0.325, "weight_percent": 63}]}, "impurity_bands_in_the_gap": [{"mean_eV": 2.05, "range_eV": [0.95, 2.62], "filled_percent": 50, "on_the_dopant_percent": 9, "on_its_neighbours_percent": 32, "can_hold_electrons": 2}], "energies_looked_at_eV": [-1.2, 5.8]}, "TASK, a meta-GGA made for band gaps": {"k_mesh": "6×6×6, shifted off Γ", "spin": "It was run without spin.", "outcome": "The dopant mixes so strongly with the host's conduction band that its electrons are neither clearly free nor clearly bound, so they are given no number, Fermi level or mass.", "undoped_gap_eV": 2.955, "conduction_edge": {"note": "It isn't well defined, since the dopant spreads its weight over levels that lie well apart.", "split_between": [{"shift_eV": -1.538, "weight_percent": 17}, {"shift_eV": -0.119, "weight_percent": 13}, {"shift_eV": -0.04, "weight_percent": 55}, {"shift_eV": 0.216, "weight_percent": 11}]}, "valence_edge": {"shift_eV": 0.347, "weight_kept_percent": 64, "on_the_dopant_percent": 27.0, "split_between": [{"shift_eV": -0.433, "weight_percent": 31}, {"shift_eV": 0.347, "weight_percent": 64}]}, "impurity_bands_in_the_gap": [{"mean_eV": 2.22, "range_eV": [1.07, 2.82], "filled_percent": 50, "on_the_dopant_percent": 9, "on_its_neighbours_percent": 32, "can_hold_electrons": 2}], "energies_looked_at_eV": [-0.8, 6.1]}, "LAK, a meta-GGA made for gaps and bonding": {"k_mesh": "6×6×6, shifted off Γ", "spin": "It was run without spin.", "outcome": "The dopant mixes so strongly with the host's conduction band that its electrons are neither clearly free nor clearly bound, so they are given no number, Fermi level or mass.", "undoped_gap_eV": 3.008, "conduction_edge": {"note": "It isn't well defined, since the dopant spreads its weight over levels that lie well apart.", "split_between": [{"shift_eV": -1.564, "weight_percent": 16}, {"shift_eV": -0.184, "weight_percent": 14}, {"shift_eV": -0.066, "weight_percent": 47}, {"shift_eV": 0.167, "weight_percent": 18}]}, "valence_edge": {"shift_eV": 0.327, "weight_kept_percent": 64, "on_the_dopant_percent": 26.0, "split_between": [{"shift_eV": -0.427, "weight_percent": 31}, {"shift_eV": 0.327, "weight_percent": 64}]}, "impurity_bands_in_the_gap": [{"mean_eV": 2.2, "range_eV": [1.12, 2.78], "filled_percent": 50, "on_the_dopant_percent": 9, "on_its_neighbours_percent": 33, "can_hold_electrons": 2}], "energies_looked_at_eV": [-1.2, 6.1]}}, "run_times": ["PBEsol relaxation of a doped cell in VASP, 12 runs (72 atoms): 135 to 414 s each on 8 vCPUs (AMD EPYC, Intel Xeon).", "r²SCAN relaxation of a doped cell in VASP, 3 runs (72 atoms): 551 to 1,939 s each on 32 vCPUs (AMD EPYC).", "r²SCAN relaxation of a doped cell in VASP, 2 runs (32 atoms): 385 to 389 s each on 8 vCPUs (AMD EPYC).", "r²SCAN bands of the doped cell in VASP, 2 runs (32 atoms): 273 to 326 s each on 16 vCPUs (AMD EPYC).", "r²SCAN stress of the doped cell in VASP, 2 runs (32 atoms): 410 to 441 s each on 8 vCPUs (Intel Xeon).", "r²SCAN stress of the undoped cell in VASP (32 atoms): 356 s on 8 vCPUs (AMD EPYC).", "r²SCAN relaxation of a doped cell in VASP (32 atoms): 273 s on 16 vCPUs (AMD EPYC).", "r²SCAN bands of the undoped cell in VASP (32 atoms): 197 s on 16 vCPUs (AMD EPYC).", "r²SCAN bands of the undoped cell with carriers in a uniform background in VASP (32 atoms): 223 s on 16 vCPUs (Intel Xeon).", "TASK bands of the doped cell in VASP (32 atoms): 254 s on 16 vCPUs (AMD EPYC).", "TASK bands of the undoped cell in VASP (32 atoms): 255 s on 16 vCPUs (AMD EPYC).", "TASK bands of the undoped cell with carriers in a uniform background in VASP (32 atoms): 181 s on 16 vCPUs (AMD EPYC).", "LAK bands of the doped cell in VASP (32 atoms): 364 s on 16 vCPUs (AMD EPYC).", "LAK bands of the undoped cell in VASP (32 atoms): 255 s on 16 vCPUs (AMD EPYC).", "LAK bands of the undoped cell with carriers in a uniform background in VASP (32 atoms): 226 s on 16 vCPUs (AMD EPYC).", "HSE06 bands of the doped cell in VASP (32 atoms): 729 s on 32 vCPUs (Intel Xeon).", "HSE06 bands of the undoped cell in VASP (32 atoms): 1,070 s on 32 vCPUs (Intel Xeon).", "HSE06 bands of the undoped cell with carriers in a uniform background in VASP (32 atoms): 772 s on 32 vCPUs (AMD EPYC)."]}